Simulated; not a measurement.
{"property": "adsorption energy", "adsorbate": "O2", "adsorbate_name": "oxygen", "adsorbate_formula": "O2", "surface": "bare amorphous HfO₂", "series": ["Adsorption of oxidants on bare amorphous HfO₂, changing the oxidant", "Adsorption of O2 on bare HfO₂, changing its form and face", "Adsorption of O2 on amorphous HfO₂, changing how the surface is ended"], "definition": "The energy of the slab with one adsorbate, less those of the relaxed clean slab and the free adsorbate, so that a negative one means binding. It has no zero-point, thermal or spin–orbit term.", "method": "Plane-wave PAW DFT, with a dipole correction and Gaussian smearing of 0.01 eV, extrapolated to none. r²SCAN+rVV10 relaxed the slabs at a cutoff of 570 eV with the Γ point. rev-vdW-DF2, RPBE-D3, HSE06-D3 and ωB97M-V are self-consistent single points on those structures, at 510 eV (570 for ωB97M-V). D3 is the dftd3 library's, with zero damping for RPBE and Becke–Johnson damping for HSE06. The free adsorbate is in a box, at Γ. The DFT code's cutoffs are the middle of a smooth edge, and its single points have its search for lower electronic states. Its runs with the adsorbate are spin-polarised, with a free moment.", "slab": "The slab was cut from a glass that the learned potential PET-MAD-S 1.6 quenched from the melt, and that r²SCAN+rVV10 relaxed to zero stress. Its lower part is held, and carries three split water molecules. That potential placed the water, and annealed the slab, and r²SCAN+rVV10 then chose among several forms. Its cell has 59 O, 28 Hf and 6 H, and one adsorbate on one side, which is 0.84 per nm².", "search": "The learned potential PET-MAD with D3 proposed poses from 80 starts and 24 further moves. DFT took a few steps in 21 trials, starting with 0 or 2 unpaired electrons, and went on to relax 5. The search was for the whole molecule, and didn't look for its reactions, whose products may lie much lower. Starts were put in contact, so a barrier may lie between the gas and a structure here.", "known_errors": "Against 25 measured energies of small molecules on bare MgO, TiO₂ and ZnO, r²SCAN+rVV10 passed our check. It missed them by 0.12 eV on average (20% of their mean), always binding too strongly, and changes between like cases by 0.08 eV (23%). The other methods' errors in the energies were 9% in rev-vdW-DF2, 17% in RPBE-D3, 24% in HSE06-D3 and 19% in ωB97M-V. None of those adsorbates was a radical or a reactive fragment, so this case counts as unchecked. In 76 adsorptions of molecules on silicon and, less often, its oxide and nitride, mostly weak ones, the mean differences from our values corrected to CCSD(T) were 8% (0.05 eV) for r²SCAN+rVV10, 10% for rev-vdW-DF2, 12% for ωB97M-V, 15% for RPBE-D3 and 17% for HSE06-D3. In 70 random cases, two searches that were at least as thorough as this one differed by over 0.05 eV in five (by up to 1.2 eV, or about 50%), and in a sixth only one of them found a minimum with the molecule whole. So a lower structure is missed in a few per cent or more. In 25 cases, 1.3 to 2 times the area moved the energy by 0.02 eV on average (1%), and 0.19 at most. In 27 cases on nine crystalline faces, a slab half as thick again moved it by 0.01 eV on average (1%) and 0.08 at most, but on rutile TiO₂(110) the thickness moved it by up to 0.3 eV (12%). ", "notes": ["This is one patch of 1.2 nm² of one glass, whose sites differ from each other and from other patches'."], "adsorption_energy_eV": {"r²SCAN+rVV10": -0.39, "rev-vdW-DF2": -0.29, "RPBE-D3": -0.13, "HSE06-D3": -0.26, "ωB97M-V": -0.33}, "agreement": "The 5 functionals agree on the sign. They span 0.26 eV, or 67% of r²SCAN+rVV10's value.", "in_r²SCAN+rVV10": {"geometry": {"about": "A bond here is a distance within 0.4 Å of the sum of two covalent radii, or 0.3 Å with H.", "binding": "1 of its O is bonded to 1 Hf of the surface.", "bonds_to_the_surface": {"adsorbate O to surface Hf (which had bonds to 5 O)": {"ang": [2.46], "bond_index_ICOBI": [0.21]}}, "height_of_its_lowest_O_over_the_outermost_O_ang": 0.36, "its_most_changed_bonds_free_and_adsorbed_ang": {"O–O": [[1.205, 1.207]]}, "largest_move_in_the_slab_but_for_H_ang": {"O": 0.1}, "shortest_distance_to_its_periodic_images_ang": 9.87}, "parts_of_the_energy_eV": {"straining_the_slab": 0.04, "straining_the_adsorbate": 0.0, "joining_the_two_in_those_shapes": -0.43}, "rVV10's_term_within_the_whole_eV": -0.13, "bader_charges_e": {"net_on_the_adsorbate's_atoms": -0.01, "at_its_closest_bonds_before_and_after": {"adsorbate O": [0.0, -0.13], "surface Hf (which had bonds to 5 O)": [2.67, 2.69]}}, "dipole_of_the_free_adsorbate_debye": 0.0, "shift_of_the_vacuum_level_on_adsorption_eV": -0.26, "moments_muB": {"free_adsorbate": 2.0, "clean_slab": 0.0, "slab_with_the_adsorbate": 2.0, "of_which_on_the_adsorbate_by_hirshfeld": 1.91}, "vibrations": {"about": "Harmonic and unscaled. The slab is fixed. Modes against the surface are rough, and those under 100 cm⁻¹ aren't listed.", "free_per_cm": [1627], "adsorbed_per_cm": [1577, 202, 134], "change_of_zero_point_energy_on_adsorption_eV": 0.03}, "other_relaxed_structures": [{"binding": "No atom of it is within bonding distance of the surface, and it has no ordinary hydrogen bond.", "energy_from_the_same_zero_eV": -0.24}], "structure": {"about": "In Å, from the slab's nearest atom, with z along the outward normal.", "cell_ang": [[11.045, 0.0, 0.0], [-0.301, 10.819, 0.0], [0.0, 0.0, 28.0]], "adsorbate": ["O 1.06 0.47 2.17", "O 1.06 1.45 2.87"], "nearest_atoms_of_the_slab": ["Hf 0.00 0.00 0.00", "O 1.12 3.79 1.34", "O -1.00 1.68 0.58", "O 1.37 -1.55 0.15", "O 1.07 1.32 -1.06", "O -1.12 -1.83 0.52", "O 4.24 -1.08 1.02", "Hf 0.34 3.37 -0.43", "Hf 3.07 -2.64 0.45", "Hf 2.63 5.08 1.00"]}}, "orbital_levels_from_the_vacuum_eV": {"about": "A thin slab's edges differ from a thick crystal's, and may be those of either face. An empty level within 1.2 eV of the vacuum is left out.", "r²SCAN+rVV10": {"clean_slab_over_the_whole_zone": {"highest_filled": -7.07, "lowest_empty": -2.8}, "free_adsorbate": {"highest_filled": -7.38, "lowest_empty": -3.94}, "with_the_adsorbate_on_the_mesh": {"highest_filled": -6.82, "lowest_empty": -5.35, "shares_of_those_on_the_adsorbate": [0.0, 0.93]}}, "HSE06": {"clean_slab_over_the_whole_zone": {"highest_filled": -7.76, "lowest_empty": -2.43}, "free_adsorbate": {"highest_filled": -8.58, "lowest_empty": -3.29}, "with_the_adsorbate_on_the_mesh": {"highest_filled": -7.49, "lowest_empty": -4.7, "shares_of_those_on_the_adsorbate": [0.0, 0.93]}}}, "runs_below": "They are those on the slab with its adsorbate, and any that ran out of memory. The references' had like inputs, and are left out with their warnings. The first steps were stopped after six on purpose, which the DFT code can call a failure.", "run_times": ["search for poses with the learned potential PET-MAD-S 1.6.0 and D3 (95 atoms): 842 s on 16 vCPUs (AMD EPYC).", "r²SCAN+rVV10 first steps from several poses in the DFT code, 5 runs (95 atoms): 436 to 1,014 s each on 8 vCPUs (AMD EPYC, Intel Xeon).", "r²SCAN+rVV10 relaxation, 5 runs (95 atoms): 254 to 552 s each on 8 vCPUs (AMD EPYC, Intel Xeon).", "r²SCAN+rVV10 forces at displaced structures, for vibrations, in the DFT code (95 atoms): 948 s on 8 vCPUs (Intel Xeon).", "r²SCAN+rVV10 single point, 3 runs (95 atoms): 351 to 544 s each on 8 vCPUs (AMD EPYC, Intel Xeon).", "rev-vdW-DF2 and RPBE single points (95 atoms): 836 s on 8 vCPUs (Intel Xeon).", "HSE06 single point (95 atoms): 3,101 s on 8 vCPUs (Intel Xeon).", "run in the DFT code that needed more memory: 1,136 s on 8 vCPUs (Intel Xeon).", "run in the DFT code that needed more memory: 3,748 s on 16 vCPUs (Intel Xeon).", "ωB97M-V single point (95 atoms): 4,794 s on 32 vCPUs (Intel Xeon)."]}